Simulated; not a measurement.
{"formula": "Ba8Au3N", "space_group": "C222", "property": "Mössbauer parameters", "of": {"nucleus": "197Au"}, "method": {"name": "r²SCAN", "program": "dft", "known_error": "Those of linear gold(I) were 11 to 38% too small, and those of square-planar gold(III) up to 1.9 mm/s off, most of all where the measured one is near zero."}, "notes": ["Spin–orbit coupling is left out, which can move the gradients at and beside Au. In our tests it moved some heavy elements' by next to nothing, and Bi's in Bi₂Se₃ by over half.", "Where the asymmetry is near 1, the signs and Vzz's axis say little.", "The line was fitted to shifts from −1.47 to +2.45 mm/s, so one outside that range may be further off."], "caution": "Some of these results are doubtful; see the notes after them.", "values": {"sites": {"Au1": {"isomer_shift_mm_per_s": null, "quadrupole_splitting_mm_per_s": 0.26, "Vzz_1e21_V_per_m2": 2.15, "asymmetry": 1.0}, "Au2": {"isomer_shift_mm_per_s": null, "quadrupole_splitting_mm_per_s": -0.47, "Vzz_1e21_V_per_m2": -4.4, "asymmetry": 0.17, "Vzz_axis": "towards a neighbouring Ba"}}}, "structure": {"cell": {"a": 9.142, "b": 13.134, "c": 9.175}, "sites": [["Ba", "4g", 0, 0.2484, 0], ["Ba", "4h", 0, 0.214, 0.5], ["Ba", "8l", 0.2168, 0.0016, 0.7169], ["Au", "2a", 0, 0, 0], ["Au", "4k", 0.25, 0.25, 0.7455], ["N", "2d", 0, 0, 0.5]], "relaxed_in": "r²SCAN", "starting_structure": "a calculated one from the Alexandria database"}, "ground_state": {"method": "r²SCAN", "program": "dft", "energy_above_hull_meV_per_atom": 40, "magnetic_order": "none"}, "notes_on_the_results": {"notes": ["The parameters are for atoms at rest. Velocities are for the γ ray of 77.3 keV. The splitting has the sign of eQVzz, for the ground level's tabulated quadrupole moment Q of +547 mb (Stone, IAEA, INDC(NDS)-0833, 2021). A site's number counts its element's sites in the structure's order.", "At Au1 the isomer shift comes out as +8.45 mm/s.", "At Au1, a coarser mesh of k-points changes the quadrupole splitting by 0.02 mm/s.", "At Au1 the asymmetry is so near 1 that the quadrupole splitting and Vzz have no sign.", "At Au2 the isomer shift comes out as +8.74 mm/s.", "At Au2, a coarser mesh of k-points changes the quadrupole splitting by 0.03 mm/s.", "By Löwdin's projections in the DFT code, Au1's d orbitals hold 9.68 electrons, and dxy + dx²−y² − (dxz + dyz)/2 − dz² is 0.00, with z along the axis of Vzz; Au2's d orbitals hold 9.69 electrons, and dxy + dx²−y² − (dxz + dyz)/2 − dz² is 0.00, with z along the axis of Vzz. These counts move charge from anions to cations, so they compare only between sites with like neighbours, and to about 0.03 electron. A positive imbalance makes Vzz more positive, but uneven p orbitals, which aren't counted, often outweigh it.", "The isomer shift is against a source in Pt, from the density at the nucleus by a straight line that is fitted to the measured shifts of 12 sites. It misses those by nearly a fifth of their range, so the shift isn't given as a value."]}, "run_times": {"this_property": ["r²SCAN single point with electric field gradients (12 atoms, 384 k-points): 3.8 min on 4 vCPUs (Intel Xeon).", "r²SCAN single point with electric field gradients on a coarser k-mesh as a check (12 atoms, 180 k-points): 3.0 min on 4 vCPUs (Intel Xeon).", "r²SCAN single point (12 atoms, 192 k-points): 36 s on 16 vCPUs (AMD EPYC).", "Together these used 37 vCPU-minutes."]}}